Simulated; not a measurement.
{"formula": "Sc3TaMn8", "space_group": "P1", "property": "magnetic moments under pressure", "method": {"name": "r²SCAN, from cells of slightly less and more volume with the shape and atoms relaxed, at 0 K", "program": "dft", "known_error": "In our tests of r²SCAN on three strongly magnetic metals, the net moment's fall with pressure was within 12% of the measured one in two of them, but three times too small in YFe₂, and in 29 crystals whose d ln m/d ln V was 1 or more, another meta-GGA found no magnetic order in half, and typically differed by a factor of two in the rest."}, "notes": ["r²SCAN can give V, Cr or Mn moments that are too large, or that the real metal lacks, and may then make it far too soft. In one test, on ten metals in which a third or more of the atoms were of those elements and had at least 1 μB, three bulk moduli were 24 to 43% below the measured ones, and the rest within 18%.", "The values leave out spin–orbit coupling.", "The remaining notes are on the crystal's structure and ground state.", "r²SCAN can give a metal moments that are too large, or that the real one lacks, and can choose the wrong order.", "r²SCAN's large moments on Mn made several metals' volumes over 5% too large in our tests."], "values": {"log_moment_slope_with_log_volume": 1.33, "hydrostatic_bulk_modulus_GPa": 72.9}, "structure": {"cell": {"a": 5.089, "b": 5.131, "c": 8.854, "alpha": 74.25, "beta": 73.53, "gamma": 60.49}, "sites": [["Sc", "1a", 0, 0, 0], ["Sc", "1a", 0.1519, 0.131, 0.6207], ["Sc", "1a", 0.5292, 0.5049, 0.4909], ["Ta", "1a", 0.6209, 0.6263, 0.1244], ["Mn", "1a", 0.069, 0.5663, 0.8168], ["Mn", "1a", 0.076, 0.0671, 0.3025], ["Mn", "1a", 0.0803, 0.5663, 0.303], ["Mn", "1a", 0.3126, 0.3143, 0.0597], ["Mn", "1a", 0.5744, 0.0634, 0.8152], ["Mn", "1a", 0.5736, 0.5672, 0.8157], ["Mn", "1a", 0.5809, 0.0631, 0.303], ["Mn", "1a", 0.8469, 0.8159, 0.5597]], "relaxed_in": "r²SCAN", "starting_structure": "a calculated one from the Alexandria database"}, "ground_state": {"method": "r²SCAN", "program": "dft", "energy_above_hull_meV_per_atom": 55, "magnetic_order": "ferrimagnetic"}, "notes_on_the_results": {"notes": ["With 2% less and more volume (steps of 0.02 in ln V), and the shape and atoms relaxed, in the same magnetic order, the pressure changes by +1.50 and −1.42 GPa, which is a bulk modulus of 72.9 GPa. Each 1% of volume changes a by 0.34%, b by 0.33% and c by 0.35%, and the angles too.", "The integral of the spin density's size, which is 2.37 μB per atom, changes by −2.75% when squeezed and by +2.58% when stretched, so d ln m/d ln V is 1.33. The net moment changes by −0.024 and +0.037 μB per formula unit.", "The remaining notes are on the crystal's structure and ground state.", "The crystal's relaxation began in space group R3m with 12 atoms in the primitive cell, and didn't keep that symmetry."]}, "run_times": {"this_property": ["r²SCAN relaxation in a fixed cell, 9 runs (12 atoms, 500 k-points, spin-polarised): from 94 s (1 step) to 5.0 min (4 steps) on 16 vCPUs (AMD EPYC), summing to 29 min."]}}